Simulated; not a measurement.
{"formula": "Ag7PbP3S12", "space_group": "P2_1/c", "property": "formation and cohesive energy", "units": {"formation energy": "eV per atom", "cohesive energy": "eV per atom"}, "notes": ["These energies are for 0 K, without zero-point motion, and without spin–orbit coupling unless their method names it.", "The starting structure is a measured one from the Crystallography Open Database, with 92 atoms in the primitive cell.", "A method without structure_from relaxed the crystal itself. Its time sums all of its runs on this crystal, with any search of magnetic orders. A method with structure_from starts from that ground state, whose runs its time leaves out, and so does one with relaxed_again_from, which then relaxes the crystal by its own method. Runs on elements and free atoms, which many crystals share, are mostly left out too. Machines differ, so like runs' times can differ severalfold. K-points are counted before symmetry."], "caution": "Some of these results are doubtful; see the notes after them.", "calculated": {"the local density approximation": [{"method": "LDA", "program": "our DFT code", "notes": ["Its PAW files were made for PBE, and in tests two programs' LDA formation energies typically differed by 0.01 eV per atom, and by 0.02 in oxides."], "values": {"formation energy": -0.232}, "vCPU_hours": 2.8, "longest_run": "Our DFT code, LDA single point with band energies (92 atoms, 8 k-points, bands at 38 k-points): 2.9 min on 16 vCPUs (Intel Xeon)"}], "GGAs": [{"method": "BLYP", "program": "our DFT code", "caution": "Some of these results are doubtful; see the notes after them.", "values": {"formation energy": -0.239}, "vCPU_hours": 4.0, "longest_run": "Our DFT code, BLYP relaxation (92 atoms, 8 k-points, 15 steps): 7.0 min on 16 vCPUs (Intel Xeon)"}, {"method": "PBE", "program": "VASP 6.6.1", "caution": "Some of these results are doubtful; see the notes after them.", "values": {"formation energy": -0.224}}, {"method": "PBE", "program": "our DFT code", "caution": "Some of these results are doubtful; see the notes after them.", "values": {"formation energy": -0.227}, "vCPU_hours": 1.9, "longest_run": "Our DFT code, PBE relaxation (92 atoms, 4 k-points, 8 steps): 88 s on 16 vCPUs (AMD EPYC)"}, {"method": "PBEsol", "program": "our DFT code", "values": {"formation energy": -0.23}, "vCPU_hours": 3.1, "longest_run": "Our DFT code, PBEsol relaxation (92 atoms, 8 k-points, 8 steps): 3.0 min on 16 vCPUs (Intel Xeon)"}, {"method": "PBEsol", "program": "VASP 6.6.1", "values": {"formation energy": -0.228}}, {"method": "revPBE", "program": "our DFT code", "caution": "Some of these results are doubtful; see the notes after them.", "values": {"formation energy": -0.196}, "vCPU_hours": 2.5, "longest_run": "Our DFT code, revPBE single point with band energies (92 atoms, 4 k-points, bands at 38 k-points): 2.5 min on 16 vCPUs (AMD EPYC)"}, {"method": "RPBE", "program": "our DFT code", "caution": "Some of these results are doubtful; see the notes after them.", "values": {"formation energy": -0.201}, "vCPU_hours": 4.2, "longest_run": "Our DFT code, RPBE relaxation (92 atoms, 8 k-points, 13 steps): 3.6 min on 16 vCPUs (Intel Xeon)"}], "GGAs with dispersion forces": [{"method": "BEEF-vdW", "program": "VASP 6.6.1", "caution": "Some of these results are doubtful; see the notes after them.", "values": {"formation energy": -0.24}}, {"method": "optB86b-vdW", "program": "VASP 6.6.1", "values": {"formation energy": -0.229}}, {"method": "optB88-vdW", "program": "VASP 6.6.1", "values": {"formation energy": -0.243}}, {"method": "PBE+D3", "program": "our DFT code", "values": {"formation energy": -0.229}, "vCPU_hours": 2.9, "longest_run": "Our DFT code, PBE+D3 relaxation (92 atoms, 8 k-points, 8 steps): 3.0 min on 16 vCPUs (Intel Xeon)"}, {"method": "rev-vdW-DF2", "program": "VASP 6.6.1", "values": {"formation energy": -0.233}}, {"method": "revPBE+D3", "program": "our DFT code", "values": {"formation energy": -0.227}, "vCPU_hours": 3.0, "longest_run": "Our DFT code, revPBE+D3 single point (92 atoms, 8 k-points, spin-polarised): 3.8 min on 16 vCPUs (Intel Xeon)"}, {"method": "rVV10", "program": "VASP 6.6.1", "values": {"formation energy": -0.233}}, {"method": "vdW-DF-cx", "program": "VASP 6.6.1", "values": {"formation energy": -0.222}}, {"method": "vdW-DF2", "program": "VASP 6.6.1", "caution": "Some of these results are doubtful; see the notes after them.", "values": {"formation energy": -0.275}}, {"method": "vdW-DF3-opt2", "program": "VASP 6.6.1", "values": {"formation energy": -0.234}}], "meta-GGAs": [{"method": "LAK", "program": "VASP 6.6.1", "caution": "Some of these results are doubtful; see the notes after them.", "values": {"formation energy": -0.392}}, {"method": "MS2", "program": "VASP 6.6.1", "values": {"formation energy": -0.199}}, {"method": "OFR2", "program": "VASP 6.6.1", "notes": ["In our tests this functional took one or more elements, which it isn't run on, to energies that seem too low by over 0.1 eV per atom. A compound could do the same."], "values": {"formation energy": -0.247}}, {"method": "revTPSS", "program": "VASP 6.6.1", "notes": ["In our tests this functional took one or more elements, which it isn't run on, to energies that seem too low by over 0.1 eV per atom. A compound could do the same."], "caution": "Some of these results are doubtful; see the notes after them.", "values": {"formation energy": -0.164}}, {"method": "r²SCAN", "program": "our DFT code", "values": {"formation energy": -0.309, "cohesive energy": 3.29}, "vCPU_hours": 2.9, "longest_run": "Our DFT code, r²SCAN relaxation (92 atoms, 8 k-points, 8 steps): 3.5 min on 16 vCPUs (Intel Xeon)"}, {"method": "r²SCAN", "program": "VASP 6.6.1", "values": {"formation energy": -0.309, "cohesive energy": 3.28}}, {"method": "r²SCAN+D3", "program": "our DFT code", "values": {"formation energy": -0.303}, "vCPU_hours": 3.0, "longest_run": "Our DFT code, r²SCAN+D3 single point with band energies (92 atoms, 8 k-points, bands at 23 k-points): 3.1 min on 16 vCPUs (Intel Xeon)"}, {"method": "r²SCAN+D4", "program": "our DFT code", "values": {"formation energy": -0.312}, "vCPU_hours": 2.4, "longest_run": "Our DFT code, r²SCAN+D4 relaxation (92 atoms, 8 k-points, 7 steps): 2.0 min on 16 vCPUs (AMD EPYC)"}, {"method": "r²SCAN+rVV10", "program": "our DFT code", "values": {"formation energy": -0.301, "cohesive energy": 3.47}, "vCPU_hours": 3.8, "longest_run": "Our DFT code, r²SCAN+rVV10 single point with band energies (92 atoms, 8 k-points, bands at 39 k-points): 3.1 min on 16 vCPUs (AMD EPYC)"}, {"method": "r²SCAN-L", "program": "VASP 6.6.1", "notes": ["In our tests this functional took one or more elements, which it isn't run on, to energies that seem too low by over 0.1 eV per atom. A compound could do the same."], "values": {"formation energy": -0.291}}, {"method": "SCAN", "program": "VASP 6.6.1", "values": {"formation energy": -0.292}}, {"method": "r²SCAN+rVV10, corrected for spin–orbit coupling", "program": "our DFT code", "structure_from": "r²SCAN+rVV10", "spin_orbit_shift_from": {"formation energy": "r²SCAN+rVV10+SOC in our DFT code"}, "values": {"formation energy": -0.288}, "vCPU_hours": 0.93, "longest_run": "Our DFT code, r²SCAN+rVV10+SOC single point with band energies (92 atoms, 4 k-points, bands at 12 k-points): 3.5 min on 16 vCPUs (AMD EPYC)"}, {"method": "r²SCAN, corrected for spin–orbit coupling", "program": "our DFT code", "structure_from": "r²SCAN", "spin_orbit_shift_from": {"formation energy": "r²SCAN+SOC in our DFT code"}, "values": {"formation energy": -0.296}, "vCPU_hours": 1.0, "longest_run": "Our DFT code, r²SCAN+SOC single point with band energies (92 atoms, 4 k-points, bands at 13 k-points): 3.9 min on 16 vCPUs (AMD EPYC)"}], "hybrid functionals": [{"method": "B3LYP", "program": "our DFT code", "caution": "Some of these results are doubtful; see the notes after them.", "values": {"formation energy": -0.323}, "vCPU_hours": 8.9, "longest_run": "Our DFT code, B3LYP relaxation (92 atoms, 2 k-points, 14 steps): 9.0 min on 32 vCPUs (Intel Xeon)"}, {"method": "HSE06", "program": "our DFT code", "caution": "Some of these results are doubtful; see the notes after them.", "values": {"formation energy": -0.313}, "vCPU_hours": 8.1, "longest_run": "Our DFT code, r²SCAN single point with band energies (92 atoms, 9 k-points, bands at 38 k-points): 6.1 min on 16 vCPUs (Intel Xeon)"}, {"method": "HSE06+D3", "program": "our DFT code", "values": {"formation energy": -0.294}, "vCPU_hours": 7.3, "longest_run": "Our DFT code, r²SCAN+rVV10 single point with band energies (92 atoms, 8 k-points, bands at 39 k-points): 3.5 min on 16 vCPUs (Intel Xeon)"}, {"method": "HSEsol", "program": "our DFT code", "caution": "Some of these results are doubtful; see the notes after them.", "values": {"formation energy": -0.312}, "vCPU_hours": 139, "longest_run": "Our DFT code, HSEsol single point with band energies (92 atoms, 4 k-points, bands at 2 k-points): 2.3 h on 32 vCPUs (Intel Xeon)"}, {"method": "PBE0", "program": "our DFT code", "caution": "Some of these results are doubtful; see the notes after them.", "values": {"formation energy": -0.322}, "vCPU_hours": 9.4, "longest_run": "Our DFT code, PBE0 relaxation (92 atoms, 2 k-points, 10 steps): 7.5 min on 32 vCPUs (AMD EPYC)"}, {"method": "r²SCAN0", "program": "our DFT code", "caution": "Some of these results are doubtful; see the notes after them.", "values": {"formation energy": -0.381}, "vCPU_hours": 12, "longest_run": "Our DFT code, r²SCAN0 single point with band energies (92 atoms, 4 k-points, bands at 2 k-points): 8.8 min on 32 vCPUs (AMD EPYC)"}, {"method": "r²SCANh", "program": "our DFT code", "values": {"formation energy": -0.338}, "vCPU_hours": 7.5, "longest_run": "Our DFT code, r²SCANh relaxation (92 atoms, 2 k-points, 8 steps): 3.9 min on 32 vCPUs (Intel Xeon)"}, {"method": "HSE06, corrected for spin–orbit coupling", "program": "our DFT code", "structure_from": "HSE06", "spin_orbit_shift_from": {"formation energy": "r²SCAN+SOC in our DFT code"}, "caution": "Some of these results are doubtful; see the notes after them.", "values": {"formation energy": -0.301}, "vCPU_hours": 6.3, "longest_run": "Our DFT code, HSE06+SOC single point (92 atoms, 4 k-points): 9.8 min on 32 vCPUs (AMD EPYC)"}]}, "without_a_value": [{"methods": ["HSE06 in VASP"], "why": "It gave no result. It was stopped before it finished."}, {"methods": ["AM05 in VASP"], "why": "It ran, and gave no value of this that we count. Its report says: Elemental S couldn't be calculated in AM05, so there is no formation energy."}, {"methods": ["r²SCAN in ABINIT"], "why": "It gave no result. The electrons did not reach self-consistency."}], "notes_on_the_results": {"notes_on_several_methods": [{"methods": "all", "note": "Its formation energy is from fcc Ag (space group Fm-3m), fcc Pb (space group Fm-3m), black P (space group Cmce; measured enthalpies usually start from red P or else from white P, which lies higher) and orthorhombic S₈ (space group Fddd)."}, {"methods": ["BLYP", "PBE", "revPBE", "RPBE", "BEEF-vdW", "vdW-DF2", "LAK", "revTPSS", "B3LYP", "HSE06", "HSEsol", "PBE0", "r²SCAN0", "HSE06, corrected for spin–orbit coupling"], "note": "Its relaxation moved far from the starting structure, so its bonding may differ from the real crystal's."}]}}